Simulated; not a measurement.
{"formula": "Ba4O3", "space_group": "P-43m", "property": "point defect", "of": {"defect": "Ba vacancy"}, "method": {"name": "r²SCAN+rVV10 supercell at one k-point, searched from several starting structures in PBEsol, corrected for its size, and set against HSE06's band edges", "program": "VASP 6.6.1, with our DFT code for the band edges and the permittivity, and pydefect 0.10.1 for the correction"}, "notes": ["Charges from +2 to −2 were calculated, in a supercell of 56 atoms whose images lie 12.1 Å apart. There, at one mean-value k-point, away from Γ, VASP relaxed 13 defect structures with PBEsol, and then, with r²SCAN+rVV10, the best at each charge that the defect held. A relaxation stops, often at its first step in the second functional, once it is predicted to gain under 4 meV more in the first or 8 meV in the second, and that gain is counted. One that runs out of steps may have up to 50 meV left. The size correction (after Kumagai and Oba) uses a static permittivity of 18.0, from our DFT code's perturbation theory with r²SCAN. That functional gives this crystal a direct gap of only 0.55 eV, so the permittivity is a rough one, from a coarse k-mesh that avoids the points of high symmetry.", "Two or more of the vacancy's holes can bond the anions around it in many ways, and the search began from few of those. In our tests on cations' vacancies a wider one lowered some states by over 1 eV, and changed the stable charges of 25 of 38, mostly by adding a positive one low in the gap. So at the charges that hold that many holes the energy may be too high, and a stable charge or a level may be missing or wrong."], "caution": "Some of these results are doubtful; see the notes after them.", "structure": {"cell": {"a": 6.029}, "sites": [["Ba", "4e", 0.2673, 0.2673, 0.2673], ["O", "3c", 0, 0.5, 0.5]], "relaxed_in": "r²SCAN+rVV10", "starting_structure": "a calculated one from the Alexandria database"}, "values": {"host_band_gap_eV": 0.45, "stable_charges": [0, -1, -2], "further_charges_may_be_stable": true, "transition_levels": [{"charges": "0/-1", "above_valence_band_eV": null, "below_conduction_band_eV": null}, {"charges": "-1/-2", "above_valence_band_eV": 0.36, "below_conduction_band_eV": 0.09}], "formation_energy_with_fermi_level_at_valence_band_top_eV": {"0": null, "-1": 2.38, "-2": 2.74}, "formation_energy_with_fermi_level_in_mid_gap_eV": 2.16, "growth_for_these_energies": {"favours_the_defect": "most", "chemical_potentials_from_elements_at_0_K_eV": {"Ba": 0.0}, "in_equilibrium_with": ["the phases into which the crystal would decompose, in its place", "elemental Ba"]}, "unpaired_electrons": {"-1": 1, "-2": 0}}, "ground_state": {"method": "r²SCAN+rVV10", "program": "our DFT code", "energy_above_hull_meV_per_atom": 123, "magnetic_order": "none"}, "notes_on_the_results": {"notes": ["Aligned by the mean electrostatic potential, HSE06's valence-band top lies 0.08 eV below r²SCAN+rVV10's, and its conduction-band bottom 0.03 eV above r²SCAN+rVV10's, whose gap is 0.35 eV with the supercell's settings. Unless it is said below, a deep level stays put while those edges move, so its depth changes by that edge's shift.", "The level (0/−1) isn't given: a further hole may well be held like the one before it, but this method can't show how deeply. It isn't known whether the defect can turn positive. At a charge of −1 the hole has a wide orbital made of the band's own states, so that hole's energy is counted from the valence-band top, and moves with it from r²SCAN to HSE06.", "At a charge of −1, with one unpaired electron and 55% of the atoms' spin on three Ba, its 3 nearest O (at first 2.56 Å away) move about 0.7 Å outwards. At a charge of −2, its 3 nearest O (at first 2.56 Å away) move about 0.75 Å outwards.", "These energies put the crystal 123 meV per atom above its competing phases of other formulas, so it is taken as level with them, which narrows the chemical potentials' range or fixes them.", "That near the conduction-band bottom, and at so high a charge, (−1/−2) may not lie in the gap at all, given the error of the correction for the cell's size.", "These further numbers aren't settled. By r²SCAN+rVV10's own states, at 0, −1 and −2, (0/−1) lies 0.21 eV inside the valence band. A carrier in a wide orbital is counted from its band edge there, and moves with it from r²SCAN to HSE06. The energy of so spread a hole depends on the cell. At its one k-point, the perfect crystal's highest filled level lies 0.24 eV below the valence-band top.", "These numbers aren't settled, and are only for information. With the Fermi level at the valence-band top, the formation energy came out at 2.36 eV or less at a charge of 0. A bound isn't a run's energy, but that of the next charge with a weakly bound carrier added.", "O₂ is taken as no richer than at 1000 K and 1 bar, and all else is at 0 K. No growth is in equilibrium with so unstable a crystal. Its own atoms' chemical potentials are on average 0.12 eV higher than those that are used, and one element's may be many times that, which would shift the formation energies, but not the levels.", "The remaining notes are on the crystal's structure and ground state.", "Another structure of this formula, one from Alexandria in space group R-3m, lies 79 meV per atom below the crystal.", "In r²SCAN+rVV10, a gap as narrow as this crystal's is often half the real one, or less."], "on_the_method": {"known_error": "This sort of defect wasn't checked systematically, but donors' levels deeper than 0.1 eV were 0.4 eV from measured ones on average, and anion vacancies' 0.6 eV; formation energies were 0.5 eV off for Schottky and Frenkel pairs, nearly all in halides, and a like calculation of neutral oxygen vacancies was 0.8 eV off."}}, "run_times": {"this_property": ["Our DFT code, r²SCAN single point, 2 runs (7 atoms): 7 s (54 k-points) and 9 s (256 k-points) on 4 vCPUs (AMD EPYC).", "Our DFT code, r²SCAN single point with band energies, 3 runs (7 atoms, 5×5×5 k-mesh): from 8 s (bands at 10 k-points) to 16 s (bands at 28 k-points) on 4 vCPUs (AMD EPYC), summing to 38 s.", "Our DFT code, HSE06 single point with band energies (7 atoms, 5×5×5 k-mesh, bands at 3 k-points): 62 s on 16 vCPUs (Intel Xeon).", "Our DFT code, r²SCAN single point with band energies (7 atoms, 5×5×5 k-mesh, bands at 4 k-points): 5 s on 4 vCPUs (Intel Xeon).", "Our DFT code, r²SCAN DFPT permittivity and Born charges with their ground state (7 atoms, 54 k-points): 60 s on 4 vCPUs (Intel Xeon).", "Our DFT code, r²SCAN DFPT Γ-point phonons with their ground state (7 atoms, 54 k-points): 5.2 min on 4 vCPUs (Intel Xeon).", "pydefect, finite-size charge corrections, 12 runs: 2 to 3 s each on 4 vCPUs (AMD EPYC), summing to 25 s.", "Its runs, timed or not, include those on the perfect crystal, and any on an element, but not those behind its hull of competing phases."]}}